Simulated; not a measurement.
{"formula": "RbNaLi6Si2O8", "space_group": "C2/m", "property": "Seebeck coefficient against doping and temperature", "of": {"carriers": "electrons"}, "method": {"name": "Boltzmann equation at a constant relaxation time, on HSE06's bands with spin–orbit coupling, as our own script fitted them to its levels and r²SCAN's", "program": "The DFT code and BoltzTraP2 26.3.1", "known_error": "In our only tests with gaps over 1 eV in r²SCAN, on three oxides and TiCoSb, whose gaps reach 2.2 eV, it fell short of all 14 measured coefficients, typically by a third."}, "notes": ["BoltzTraP2 interpolated the bands from 127 k-points that symmetry leaves distinct, and misses further points near the edges by about 2 meV.", "Each mass is that of one parabolic band with as many electrons and the same conductivity or Seebeck coefficient.", "The values without an axis are for grains of all orientations side by side. In so low a symmetry the axes are the conductivity's principal ones, which are found anew at each doping and temperature.", "While one sign of carrier conducts, the coefficient depends on how the relaxation time changes with energy, and not on its length. The second set of values has scattering in proportion to the density of states, which in doped crystals missed measurements by more, nearly always falling short, and sometimes had the wrong sign.", "The highest power factor is sought among the dopings of 10¹⁷ to 10²¹ per cm³ that give the coefficient the carriers' own sign, and leave the Fermi level within 0.5 eV of the gap.", "Doping only moves the Fermi level in the static crystal's bands, which is crude at 10²¹ per cm³. Phonon drag and polarons are left out, and whether the crystal can be so doped or so heated isn't calculated.", "The remaining notes are on the crystal's structure and ground state.", "The gap in r²SCAN is typically 20 to 30% too narrow, by our tests."], "caution": "Some of these results are doubtful; see the notes after them.", "structure": {"cell": {"a": 15.65, "b": 6.291, "c": 7.775, "beta": 90.53}, "sites": [["Rb", "4i", 0.2447, 0, 0.4693], ["Na", "4g", 0, 0.252, 0], ["Li", "4i", 0.0671, 0, 0.2839], ["Li", "4i", 0.3587, 0, 0.1345], ["Li", "8j", 0.0715, 0.2534, 0.6276], ["Li", "8j", 0.1866, 0.2574, 0.1385], ["Si", "4i", 0.1461, 0, 0.8599], ["Si", "4i", 0.4293, 0, 0.7081], ["O", "4i", 0.0522, 0, 0.7633], ["O", "4i", 0.1313, 0, 0.0683], ["O", "4i", 0.3839, 0, 0.8979], ["O", "4i", 0.4674, 0, 0.2576], ["O", "8j", 0.1004, 0.281, 0.3902], ["O", "8j", 0.1948, 0.219, 0.8018]], "relaxed_in": "r²SCAN", "starting_structure": "a calculated one from the Materials Project"}, "values": {"net_doping_per_cm3": [1e+18, 1e+19, 1e+20, 1e+21], "seebeck_coefficient_microvolt_per_K": {"300 K": [-411, -220, -72, null], "600 K": [-501, -306, -130, null], "900 K": [-555, -358, -173, null]}, "seebeck_coefficient_with_scattering_by_density_of_states_microvolt_per_K": {"300 K": [-362, -176, -47, null], "600 K": [-453, -259, -92, null], "900 K": [-505, -309, -129, null]}, "seebeck_coefficient_by_axis_microvolt_per_K": {"best conducting": {"300 K": [-411, -220, -72, null], "600 K": [-501, -306, -130, null], "900 K": [-555, -358, -174, null]}, "second": {"300 K": [-411, -220, -72, null], "600 K": [-501, -305, -129, null], "900 K": [-555, -358, -172, null]}, "third": {"300 K": [-411, -220, -72, null], "600 K": [-502, -306, -130, null], "900 K": [-555, -358, -173, null]}}, "conductivity_over_relaxation_time_1e18_per_ohm_m_s": {"300 K": [0.053, 0.52, 5.1, null], "600 K": [0.051, 0.51, 5.0, null], "900 K": [0.05, 0.5, 4.8, null]}, "conductivity_over_relaxation_time_by_axis_1e18_per_ohm_m_s": {"best conducting": {"300 K": [0.055, 0.54, 5.3, null], "600 K": [0.053, 0.53, 5.2, null], "900 K": [0.052, 0.52, 5.1, null]}, "second": {"300 K": [0.053, 0.53, 5.1, null], "600 K": [0.052, 0.52, 5.0, null], "900 K": [0.05, 0.5, 4.9, null]}, "third": {"300 K": [0.05, 0.49, 4.8, null], "600 K": [0.048, 0.48, 4.7, null], "900 K": [0.047, 0.47, 4.6, null]}}, "fermi_level_above_the_conduction_band_bottom_eV": {"300 K": [-0.06, 0.01, 0.14, null], "600 K": [-0.17, -0.05, 0.13, null], "900 K": [-0.31, -0.12, 0.1, null]}, "conductivity_mass_in_electron_masses": {"300 K": [0.54, 0.54, 0.56, null], "600 K": [0.55, 0.55, 0.57, null], "900 K": [0.57, 0.57, 0.58, null]}, "seebeck_mass_in_electron_masses": {"300 K": [0.53, 0.53, 0.53, null], "600 K": [0.53, 0.53, 0.54, null], "900 K": [0.54, 0.54, 0.54, null]}, "highest_power_factor_over_relaxation_time_1e10_W_per_m_K2_s": {"300 K": 3.0, "600 K": 8.3, "900 K": 15}, "doping_at_that_power_factor_per_cm3": {"300 K": 3e+19, "600 K": 9e+19, "900 K": 2e+20}, "seebeck_coefficient_at_that_power_factor_microvolt_per_K": {"300 K": -131, "600 K": -135, "900 K": -131}, "gap_of_these_bands_eV": 6.63}, "ground_state": {"method": "r²SCAN", "program": "dft", "energy_above_hull_meV_per_atom": 0, "magnetic_order": "none"}, "notes_on_the_results": {"notes": ["The bands are r²SCAN's, corrected by a fit to HSE06's own levels at 36 k-points. Near the edges the fit misses a point that is left out of it by about 2 meV, on average.", "The bands have a gap of 6.63 eV, against a gap of 5.62 eV in r²SCAN with spin–orbit coupling.", "Within 0.3 eV of their bottom, the conduction bands have minima at Γ (one valley).", "A null Seebeck coefficient at one doping is where the Fermi level would lie over 0.5 eV beyond the gap, which wasn't calculated."]}, "run_times": {"this_property": ["r²SCAN+SOC single point with band energies, 5 runs (36 atoms, 30 k-points): from 13 s (bands at 6 k-points) to 66 s (bands at 32 k-points) on 16 vCPUs, summing to 3.7 min.", "Gaussian-process model of a hybrid's correction to the bands, 3 runs: 1 to 2 s each on 4 vCPUs (AMD EPYC), summing to 5 s.", "HSE06+SOC single point with band energies, 4 runs (36 atoms, 15 k-points, light settings): from 1.9 min (bands at 6 k-points) to 2.9 min (bands at 9 k-points) on 32 vCPUs (Intel Xeon), summing to 8.8 min.", "BoltzTraP2, band interpolation and Boltzmann transport (36 atoms, 18 bands, 127 irreducible k-points): 5 s on 4 vCPUs (AMD EPYC).", "BoltzTraP2, band interpolation and search for valleys (36 atoms, 18 bands, 127 irreducible k-points): 3 s on 4 vCPUs (AMD EPYC).", "Together these used 5.7 vCPU-hours."]}}